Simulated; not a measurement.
{"material": "amorphous SiO₂/largely crystalline HfO₂ with an oxide layer of 50% Bi and 50% Sc, at 3.6×10¹⁴ cations/cm²", "family": "thinner and thicker dipole layers between amorphous silica and largely crystalline hafnia", "design": {"dopant": "Sc", "codopant": "Bi", "share": 50, "cations": 4}, "added_cations_1e14_per_cm2": {"Bi": 1.81, "Sc": 1.81}, "method": "Learned potentials made this structure. NEP89 quenched the two films, and PET-MAD relaxed them, and then, with every mass set to 25 u, melted the middle of the stack at 5000 K, held it at 3200 K for 4.5 ps, cooled it to 1400 K in 9 ps and then to 100 K, and relaxed it. r²SCAN at 500 eV (PAW, Γ point, dipole correction) then relaxed it for up to 12 steps, towards 0.12 eV/Å. Atoms tagged 0 stayed where the potentials put them, and those tagged 2 moved as one body. The undoped stacks' and crystalline oxides' values were calculated beforehand in the DFT code, with the same PAW files. A threshold shift is the vacuum step of a blank, which is the same stack with a layer of HfO₂, less this stack's. The blank's layer has as many cations as this one. What HSE06 adds to the blank is taken from a blank with eight. No cell was tested for whether bonds still join the silica to the hafnia.", "check_against_measurements": "At this dose the method failed its check. With La, Al and Y, mean shifts from the blank were 0.165 V off, where predicting no shift gives 0.166, though the three came out in the measured order. From the stack with no layer, which wasn't the check's zero, they were 0.05 V off. The measured values were interpolated or scaled from other doses, and the other elements and quantities are unchecked at this one. No measured shift was compared for Bi. Measured with Sc alone, in other stacks: −0.05 V for a whole film of its oxide, with fixed charge taken out (Adachi et al., ECS Transactions 11(4), 157, 2007).", "limits": "There is no silicon channel, gate metal or fixed charge, and the layer was put at the interface by hand. The potentials have no explicit long-range electrostatics. PET-MAD's energies favour large dipoles more than r²SCAN's do, so it probably exaggerates differences between layers. The slab's free faces can set its gap. The melt's height is fixed by an assumed volume for each oxide, which the added thickness mostly repeats.", "note": "This is one small glass. Its step scatters from glass to glass by 0.6 to 1.2 V, depending on the layer, so only the mean of many is a prediction. A state's shares are as the DFT code divides it among the atoms, and another division would give other shares.", "zero_of_the_shifts": "The blank only adds HfO₂ to HfO₂, which should shift nothing, yet its vacuum step lies 0.21 ± 0.05 V from that of the stack with no layer, for an unknown cause. So the zero of these shifts is unsure by about that much, and those from the blank were mostly more negative than the measured ones.", "threshold_shift_of_all_cells_V": {"mean": -0.332, "standard_error": 0.062, "cells": 126, "mean_from_the_stack_with_no_layer": -0.119}, "r2SCAN": {"vacuum_step_hafnia_less_silica_eV": -1.118, "slab_gap_eV": 3.619, "highest_filled_state_shares": {"O": 0.95, "Si": 0.0, "Hf": 0.05, "Bi": 0.0, "Sc": 0.0}, "lowest_empty_state_shares": {"O": 0.44, "Si": 0.02, "Hf": 0.07, "Bi": 0.47, "Sc": 0.0}, "threshold_shift_V": -0.478, "largest_force_left_eV_per_angstrom": 0.118, "dopants": {"Bi": {"effective_coordination_number": 4.15, "oxygen_bond_angstrom": 2.287, "share_of_its_oxygens_on_Si": 0.38, "share_of_its_oxygens_on_Hf": 0.88}, "Sc": {"effective_coordination_number": 4.84, "oxygen_bond_angstrom": 2.039, "share_of_its_oxygens_on_Si": 0.64, "share_of_its_oxygens_on_Hf": 0.55}}, "Si_O_Si_bridges": 42, "oxygens_on_one_Si": 12, "O_O_bonds": 0}, "structure_from_the_learned_potentials": {"cell_angstrom": [10.5, 10.5, 28.0], "elements": "O O Si O O O O O O Si Si O Si Si Si O O O Si O O O Si O O O Si Si O O Si O O O Si O Si O O Si O O O O O Si O Si O Si Si O O Si Si Si O O O O O Si O O O O Si Si O O O O Hf O O Hf Hf O O Hf O O O Hf O O O O O O O O O Hf O O O Hf Hf O O Hf O Hf O O Hf O Hf O Hf O O O Hf O Hf Hf O O O O O Hf Hf O Hf Hf Hf Hf O O O O O O Hf O O O O Hf O O Bi O Sc O Sc O O O O Bi", "tags": "0111101110000010111110111110000101101110001000100110001101101110110101012112212111112221121122221122211112222121211112222211211211111122112222221111111111", "positions_angstrom": [[4.499, 5.243, 8.157], [2.126, 2.491, 9.568], [4.487, 5.645, 14.053], [8.964, 1.293, 17.112], [2.168, 9.383, 14.559], [5.368, 9.921, 7.987], [8.849, 6.884, 13.948], [9.682, 2.248, 12.528], [9.728, 6.821, 11.187], [0.792, 3.009, 8.807], [7.914, 2.068, 6.533], [8.447, 5.785, 8.666], [2.76, 0.124, 5.793], [0.438, 2.083, 6.022], [8.622, 5.859, 10.391], [2.792, 8.955, 5.379], [2.678, 8.707, 11.996], [9.272, 0.399, 14.291], [1.574, 9.285, 13.037], [9.003, 4.486, 11.237], [7.259, 6.474, 10.991], [0.823, 3.657, 5.638], [4.057, 9.324, 11.357], [5.942, 1.234, 9.984], [0.955, 0.241, 12.631], [0.946, 1.835, 14.66], [2.595, 3.248, 10.907], [3.788, 9.513, 8.18], [1.086, 4.467, 8.088], [6.609, 2.054, 5.528], [2.963, 7.455, 6.21], [4.806, 6.462, 10.32], [4.731, 3.863, 5.903], [0.149, 4.904, 17.113], [4.493, 5.03, 9.716], [4.02, 1.155, 5.374], [1.623, 5.854, 14.61], [3.904, 2.417, 11.45], [5.472, 8.507, 11.453], [8.201, 5.135, 7.209], [9.337, 1.757, 5.78], [6.716, 5.608, 6.64], [1.222, 3.518, 11.744], [8.079, 3.522, 7.237], [2.84, 0.066, 7.412], [6.01, 0.874, 8.402], [5.59, 3.874, 10.007], [5.057, 2.26, 6.06], [9.622, 5.495, 6.439], [10.122, 3.289, 11.383], [5.511, 2.521, 10.901], [3.342, 8.028, 7.687], [1.396, 0.926, 5.332], [5.08, 5.308, 6.628], [5.051, 10.324, 14.008], [10.073, 6.908, 12.805], [7.493, 1.018, 7.723], [4.058, 0.991, 14.663], [3.093, 6.484, 14.211], [1.676, 6.366, 6.227], [3.091, 4.697, 10.42], [5.795, 6.938, 11.471], [10.065, 2.822, 9.817], [4.261, 6.503, 5.829], [3.646, 9.65, 9.82], [0.274, 8.333, 13.041], [0.707, 5.04, 6.576], [10.475, 1.21, 13.539], [0.707, 1.94, 7.604], [0.627, 5.762, 13.313], [5.08, 1.998, 7.673], [6.353, 2.699, 12.232], [9.044, 4.741, 21.129], [5.558, 10.126, 18.921], [3.947, 7.372, 16.753], [3.793, 2.154, 22.234], [7.293, 2.155, 22.236], [3.842, 4.561, 17.291], [5.542, 6.103, 22.609], [2.214, 8.396, 16.494], [1.992, 10.42, 19.099], [3.66, 9.914, 16.952], [0.843, 9.951, 16.804], [7.819, 1.307, 15.299], [0.289, 8.877, 20.853], [9.045, 3.299, 22.658], [3.792, 8.877, 20.85], [6.25, 2.901, 15.385], [6.459, 0.625, 13.967], [3.797, 6.155, 20.65], [5.208, 2.07, 18.13], [8.995, 5.032, 19.042], [7.287, 8.876, 20.851], [9.037, 9.989, 21.136], [7.291, 6.157, 20.65], [9.038, 0.855, 22.608], [2.038, 4.938, 18.984], [0.292, 6.232, 18.575], [5.54, 9.993, 21.139], [7.297, 3.626, 20.842], [2.042, 3.296, 22.652], [0.176, 0.587, 18.367], [9.302, 7.398, 17.892], [5.734, 3.764, 17.239], [7.207, 7.668, 16.545], [0.293, 6.157, 20.649], [5.545, 4.743, 21.127], [5.541, 0.858, 22.615], [0.289, 7.4, 22.239], [8.951, 10.26, 19.055], [3.791, 7.401, 22.239], [0.384, 2.579, 18.125], [9.037, 8.545, 22.663], [5.65, 7.478, 18.549], [9.169, 3.468, 17.364], [4.109, 4.179, 13.552], [7.405, 6.422, 18.365], [0.291, 2.154, 22.233], [2.04, 6.101, 22.605], [3.795, 3.625, 20.84], [2.041, 0.854, 22.606], [0.289, 0.906, 20.649], [1.886, 4.46, 15.341], [7.25, 0.89, 18.468], [7.287, 7.401, 22.24], [8.807, 3.184, 15.383], [1.926, 3.788, 17.208], [2.04, 9.988, 21.134], [5.518, 8.805, 16.871], [3.899, 6.255, 18.46], [4.455, 10.448, 12.468], [1.937, 7.428, 18.297], [7.442, 2.885, 18.234], [5.488, 5.497, 15.342], [3.798, 0.906, 20.651], [2.041, 8.544, 22.661], [3.786, 0.717, 18.498], [5.707, 5.032, 18.916], [7.288, 0.907, 20.652], [0.293, 3.626, 20.838], [5.538, 8.548, 22.668], [2.045, 4.74, 21.127], [9.041, 6.103, 22.607], [5.543, 3.301, 22.654], [7.484, 4.859, 14.611], [7.561, 5.015, 16.838], [5.044, 2.514, 13.703], [5.182, 8.973, 14.841], [2.284, 0.76, 15.545], [5.494, 6.333, 12.937], [0.975, 7.026, 15.612], [2.687, 1.909, 17.18], [6.833, 0.004, 16.646], [9.123, 8.24, 15.797]]}, "structure_after_r2SCAN": {"cell_angstrom": [10.5, 10.5, 28.0], "elements": "O O Si O O O O O O Si Si O Si Si Si O O O Si O O O Si O O O Si Si O O Si O O O Si O Si O O Si O O O O O Si O Si O Si Si O O Si Si Si O O O O O Si O O O O Si Si O O O O Hf O O Hf Hf O O Hf O O O Hf O O O O O O O O O Hf O O O Hf Hf O O Hf O Hf O O Hf O Hf O Hf O O O Hf O Hf Hf O O O O O Hf Hf O Hf Hf Hf Hf O O O O O O Hf O O O O Hf O O Bi O Sc O Sc O O O O Bi", "tags": "0111101110000010111110111110000101101110001000100110001101101110110101012112212111112221121122221122211112222121211112222211211211111122112222221111111111", "positions_angstrom": [[4.499, 5.243, 8.157], [2.093, 2.475, 9.601], [4.33, 5.784, 13.936], [8.777, 1.531, 16.901], [2.038, 9.549, 14.401], [5.368, 9.921, 7.987], [8.71, 7.037, 13.784], [9.531, 2.313, 12.389], [9.621, 6.974, 11.056], [0.792, 3.009, 8.807], [7.914, 2.068, 6.533], [8.447, 5.785, 8.666], [2.76, 0.124, 5.793], [0.438, 2.083, 6.022], [8.554, 5.938, 10.343], [2.792, 8.955, 5.379], [2.562, 8.754, 11.896], [9.128, 0.478, 14.133], [1.456, 9.407, 12.887], [8.976, 4.601, 11.212], [7.168, 6.52, 10.929], [0.823, 3.657, 5.638], [3.957, 9.374, 11.304], [5.94, 1.282, 9.977], [0.841, 0.354, 12.448], [0.775, 1.961, 14.483], [2.551, 3.287, 10.913], [3.788, 9.513, 8.18], [1.086, 4.467, 8.088], [6.609, 2.054, 5.528], [2.963, 7.455, 6.21], [4.705, 6.527, 10.299], [4.731, 3.863, 5.903], [-0.027, 5.116, 16.89], [4.439, 5.078, 9.71], [4.02, 1.155, 5.374], [1.482, 6.025, 14.443], [3.896, 2.482, 11.427], [5.397, 8.6, 11.388], [8.201, 5.135, 7.209], [9.337, 1.757, 5.78], [6.716, 5.608, 6.64], [1.158, 3.562, 11.723], [8.079, 3.522, 7.237], [2.84, 0.066, 7.412], [6.01, 0.874, 8.402], [5.561, 3.948, 9.995], [5.057, 2.26, 6.06], [9.622, 5.495, 6.439], [10.061, 3.381, 11.32], [5.506, 2.588, 10.864], [3.342, 8.028, 7.687], [1.396, 0.926, 5.332], [5.08, 5.308, 6.628], [4.906, 10.475, 13.881], [9.945, 7.063, 12.668], [7.493, 1.018, 7.723], [3.926, 1.155, 14.524], [2.954, 6.647, 14.045], [1.676, 6.366, 6.227], [3.029, 4.723, 10.38], [5.723, 7.032, 11.408], [10.018, 2.903, 9.765], [4.261, 6.503, 5.829], [3.577, 9.706, 9.777], [0.136, 8.487, 12.917], [0.707, 5.04, 6.576], [10.337, 1.282, 13.376], [0.707, 1.94, 7.604], [0.498, 5.914, 13.145], [5.08, 1.998, 7.673], [6.325, 2.837, 12.2], [8.854, 5.005, 20.903], [5.377, 10.361, 18.704], [3.782, 7.575, 16.563], [3.602, 2.418, 22.009], [7.102, 2.419, 22.011], [3.654, 4.751, 17.136], [5.351, 6.368, 22.384], [2.05, 8.59, 16.334], [1.808, 10.658, 18.878], [3.477, 10.121, 16.77], [0.65, 10.138, 16.604], [7.679, 1.494, 15.082], [0.098, 9.142, 20.627], [8.855, 3.563, 22.433], [3.602, 9.141, 20.624], [6.131, 3.082, 15.193], [6.31, 0.767, 13.801], [3.606, 6.419, 20.425], [5.053, 2.274, 17.857], [8.821, 5.279, 18.816], [7.096, 9.14, 20.626], [8.846, 10.254, 20.91], [7.1, 6.421, 20.425], [8.847, 1.119, 22.383], [1.834, 5.159, 18.774], [0.114, 6.445, 18.354], [5.35, 10.258, 20.913], [7.106, 3.891, 20.617], [1.851, 3.561, 22.427], [-0.011, 0.808, 18.154], [9.148, 7.641, 17.673], [5.565, 4.004, 17.015], [7.045, 7.894, 16.353], [0.102, 6.422, 20.424], [5.354, 5.007, 20.902], [5.35, 1.122, 22.39], [0.099, 7.664, 22.013], [8.76, 10.499, 18.834], [3.6, 7.665, 22.013], [0.196, 2.795, 17.916], [8.846, 8.809, 22.438], [5.48, 7.703, 18.362], [8.993, 3.693, 17.137], [3.958, 4.338, 13.375], [7.24, 6.653, 18.144], [0.1, 2.418, 22.007], [1.85, 6.366, 22.38], [3.604, 3.89, 20.615], [1.85, 1.119, 22.38], [0.098, 1.17, 20.424], [1.74, 4.619, 15.15], [7.057, 1.147, 18.246], [7.096, 7.665, 22.014], [8.662, 3.381, 15.143], [1.748, 3.988, 17.024], [1.85, 10.253, 20.908], [5.358, 9.028, 16.721], [3.725, 6.472, 18.252], [4.296, 10.545, 12.358], [1.77, 7.638, 18.12], [7.27, 3.135, 18.031], [5.3, 5.589, 15.242], [3.608, 1.17, 20.426], [1.85, 8.808, 22.436], [3.609, 0.951, 18.285], [5.552, 5.265, 18.682], [7.097, 1.171, 20.427], [0.102, 3.891, 20.613], [5.347, 8.812, 22.442], [1.854, 5.005, 20.902], [8.85, 6.368, 22.382], [5.353, 3.565, 22.428], [7.318, 5.027, 14.392], [7.424, 5.236, 16.608], [4.897, 2.669, 13.574], [5.015, 9.122, 14.696], [2.132, 0.93, 15.379], [5.419, 6.463, 12.886], [0.836, 7.198, 15.439], [2.504, 2.117, 16.986], [6.675, 0.212, 16.44], [8.974, 8.454, 15.579]]}, "run_times": ["melt and quench of 2 cells with the learned potential PET-MAD, 64 runs (154 atoms): 2,175 to 4,203 s each on 4 vCPUs (AMD EPYC, Intel Xeon).", "r²SCAN relaxation, 128 runs (154 atoms): 75 to 1,168 s each on 16 vCPUs (AMD EPYC, Intel Xeon).", "HSE06 single point, 4 runs (154 atoms): 345 to 671 s each on 16 vCPUs (AMD EPYC, Intel Xeon)."]}